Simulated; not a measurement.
{"formula": "Ba2ScTaO6", "space_group": "Fm-3m", "property": "Seebeck coefficient against doping and temperature", "of": {"carriers": "holes"}, "method": {"name": "Boltzmann equation at a constant relaxation time, on r²SCAN's bands with spin–orbit coupling", "program": "The DFT code and BoltzTraP2 26.3.1", "known_error": "In our only tests with gaps over 1 eV in r²SCAN, on three oxides and TiCoSb, whose gaps reach 2.2 eV, it fell short of all 14 measured coefficients, typically by a third."}, "notes": ["BoltzTraP2 interpolated the bands from 77 k-points that symmetry leaves distinct, and misses further points near the edges by about 1 meV.", "Each mass is that of one parabolic band with as many holes and the same conductivity or Seebeck coefficient.", "While one sign of carrier conducts, the coefficient depends on how the relaxation time changes with energy, and not on its length. The second set of values has scattering in proportion to the density of states, which in doped crystals missed measurements by more, nearly always falling short, and sometimes had the wrong sign.", "Doping only moves the Fermi level in the static crystal's bands, which is crude at 10²¹ per cm³. Phonon drag and polarons are left out, and whether the crystal can be so doped or so heated isn't calculated.", "The remaining notes are on the crystal's structure and ground state.", "In a wide-gap oxide of Ti, V, Nb, Ta, Mo or W, the gap in r²SCAN is typically 0 to 15% below the measured edge of absorption, by our tests."], "caution": "Some of these results are doubtful; see the notes after them.", "structure": {"cell": {"a": 8.237}, "sites": [["Ba", "8c", 0.25, 0.25, 0.25], ["Sc", "4a", 0, 0, 0], ["Ta", "4b", 0.5, 0.5, 0.5], ["O", "24e", 0.2574, 0, 0]], "relaxed_in": "r²SCAN", "starting_structure": "a calculated one from the Materials Project"}, "values": {"net_doping_per_cm3": [1e+18, 1e+19, 1e+20, 1e+21], "seebeck_coefficient_microvolt_per_K": {"300 K": [747, 549, 352, 166], "600 K": [820, 622, 424, 228], "900 K": [855, 656, 458, 260]}, "seebeck_coefficient_with_scattering_by_density_of_states_microvolt_per_K": {"300 K": [686, 488, 296, 140], "600 K": [792, 594, 396, 207], "900 K": [831, 633, 434, 238]}, "conductivity_over_relaxation_time_1e18_per_ohm_m_s": {"300 K": [0.013, 0.13, 1.3, 13], "600 K": [0.013, 0.13, 1.3, 13], "900 K": [0.012, 0.12, 1.2, 12]}, "fermi_level_below_the_valence_band_top_eV": {"300 K": [-0.15, -0.09, -0.03, 0.04], "600 K": [-0.37, -0.25, -0.13, 0.0], "900 K": [-0.6, -0.42, -0.24, -0.05]}, "conductivity_mass_in_electron_masses": {"300 K": [2.1, 2.1, 2.1, 2.2], "600 K": [2.2, 2.2, 2.2, 2.2], "900 K": [2.4, 2.4, 2.4, 2.4]}, "seebeck_mass_in_electron_masses": {"300 K": [7.1, 7.1, 7.2, 7.1], "600 K": [6.3, 6.3, 6.3, 6.1], "900 K": [5.5, 5.5, 5.4, 5.3]}, "highest_power_factor_over_relaxation_time_1e10_W_per_m_K2_s": {"300 K": 36, "600 K": 65, "900 K": 79}, "doping_at_that_power_factor_per_cm3": {"300 K": 1e+21, "600 K": 1e+21, "900 K": 1e+21}, "seebeck_coefficient_at_that_power_factor_microvolt_per_K": {"300 K": 166, "600 K": 228, "900 K": 260}, "gap_of_these_bands_eV": 3.56}, "ground_state": {"method": "r²SCAN", "program": "dft", "energy_above_hull_meV_per_atom": 0, "magnetic_order": "none"}, "notes_on_the_results": {"notes": ["The bands have a gap of 3.56 eV, against a gap of 3.63 eV without spin–orbit coupling.", "Within 0.3 eV of their top, the valence bands have maxima at Γ (one valley, shared by 2 bands), at Γ (one valley, 0.02 eV lower) and at Γ (one valley, shared by 2 bands, 0.17 eV lower).", "The highest power factor is sought among the dopings of 10¹⁷ to 10²¹ per cm³ that give the coefficient the carriers' own sign, and leave the Fermi level within 0.5 eV of the gap. At 300, 600 and 900 K it is still rising at one of those limits."]}, "run_times": {"this_property": ["r²SCAN+SOC single point with band energies, 2 runs (10 atoms, 4×4×4 k-mesh): 11 s (bands at 20 k-points) and 18 s (bands at 18 k-points) on 4 vCPUs (AMD EPYC).", "r²SCAN+SOC single point with band energies (10 atoms, 4×4×4 k-mesh, bands at 59 k-points): 12 s on 16 vCPUs (AMD EPYC).", "BoltzTraP2, band interpolation and Boltzmann transport (10 atoms, 12 bands, 77 irreducible k-points): 8 s on 4 vCPUs (AMD EPYC).", "BoltzTraP2, band interpolation and search for valleys (10 atoms, 12 bands, 77 irreducible k-points): 4 s on 4 vCPUs (AMD EPYC).", "Together these used 5.9 vCPU-minutes."]}}